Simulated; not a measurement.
{"formula": "NaAl5Ti2O12", "space_group": "Pbam", "property": "elastic stiffness", "method": {"name": "r²SCAN, from the stresses under strains of about 1% with the atoms relaxed, at 0 K", "program": "dft", "known_error": "In our tests of r²SCAN on semiconductors and insulators without moments, the bulk modulus was typically 6% from the measured one (167 crystals), and the shear modulus 4%, mostly too high (57)."}, "notes": ["The constants are the independent ones, in Voigt's notation, with x along a and y in the plane of a and b.", "The first three moduli are a polycrystal's, as Hill's means of Reuss's and Voigt's bounds, and they give the sound speeds and the Debye temperature. The hydrostatic bulk modulus is a single crystal's, in the limit of zero pressure. The minimum conductivity is Cahill's estimate of what vibrations alone would carry in the same solid fully disordered, at high temperature, and isn't the crystal's.", "An elastically stable crystal can still have unstable vibrations.", "The remaining notes are on the crystal's structure and ground state.", "In a wide-gap oxide of Ti, V, Nb, Ta, Mo or W, the gap in r²SCAN is typically 0 to 15% below the measured edge of absorption, by our tests."], "values": {"bulk_modulus_GPa": 174, "shear_modulus_GPa": 98.9, "young_modulus_GPa": 250, "poisson_ratio": 0.26, "elastically_stable": true, "elastic_constants_GPa": {"C11": 331, "C12": 121, "C13": 103, "C22": 217, "C23": 101, "C33": 421, "C44": 91.5, "C55": 109, "C66": 95.0}, "density_g_per_cm3": 3.64, "hydrostatic_bulk_modulus_GPa": 169, "bulk_modulus_bounds_GPa": [169, 180], "shear_modulus_bounds_GPa": [95.8, 102], "universal_anisotropy_index": 0.39, "bulk_over_shear_modulus": 1.76, "young_moduli_along_x_y_z_GPa": [258, 162, 365], "linear_compressibilities_along_x_y_z_per_TPa": [1.45, 3.22, 1.25], "longitudinal_sound_speed_km_per_s": 9.17, "transverse_sound_speed_km_per_s": 5.21, "mean_sound_speed_km_per_s": 5.79, "debye_temperature_K": 796, "minimum_lattice_thermal_conductivity_W_per_m_K": 2.3}, "measured": ["Measured: density 3.6 g/cm³ (single crystal, X-ray density, Weissenberg X-ray diffraction)."], "structure": {"cell": {"a": 9.074, "b": 15.354, "c": 2.915}, "sites": [["Na", "2a", 0, 0, 0], ["Al", "2d", 0, 0.5, 0.5], ["Al", "4g", 0.1877, 0.3533, 0], ["Al", "4h", 0.0137, 0.8014, 0.5], ["Ti", "4g", 0.2328, 0.6428, 0], ["O", "4g", 0.1077, 0.5506, 0], ["O", "4g", 0.1051, 0.2472, 0], ["O", "4g", 0.1175, 0.8521, 0], ["O", "4h", 0.141, 0.7049, 0.5], ["O", "4h", 0.1317, 0.4058, 0.5], ["O", "4h", 0.131, 0.1053, 0.5]], "relaxed_in": "r²SCAN", "starting_structure": "a measured one from the Crystallography Open Database"}, "ground_state": {"method": "r²SCAN", "program": "dft", "energy_above_hull_meV_per_atom": 0, "magnetic_order": "none"}, "run_times": {"this_property": ["r²SCAN relaxation in a fixed cell for the elastic constants, 4 runs (40 atoms, 60 k-points, 6 steps): 23 to 36 s each on 16 vCPUs, summing to 1.9 min.", "r²SCAN relaxation in a fixed cell for the elastic constants, 2 runs (40 atoms, 60 k-points): 4 s (4 steps) and 4 s (5 steps) on one H100 GPU.", "r²SCAN relaxation in a fixed cell for the elastic constants (40 atoms, 60 k-points, 2 steps): 31 s on 4 vCPUs (AMD EPYC 9R45).", "Together these used 33 vCPU-minutes and 8 s of an H100."]}}